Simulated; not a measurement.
{"formula": "Sr6PdAu5", "space_group": "Cmmm", "property": "relaxed structure and formation energy", "method": {"name": "r²SCAN", "program": "dft", "known_error": "On alloys and other crystals with few anions or none in our tests, it missed measured formation enthalpies by 0.05 eV per atom and volumes by 1.5% on average. Its competing phases and elements may have used any of our builds. Put on one zero, their energies agreed within 0.13 meV per atom in nine of ten, but about one magnetic run in fifty ended in another state."}, "notes": ["A learned potential took the relaxation's first steps, and DFT finished it. No distortion of lower symmetry was looked for, except any that an order of spins or orbitals brings, so the crystal may be unstable against one.", "The values with spin–orbit coupling rest on a further run, with no atom moved. All the others leave it out.", "The hull is built from a list of measured and predicted phases of these elements, in the same method. Most of those were relaxed by a learned potential and then loosely by DFT, which in a few left the potential's cell as it was.", "In our tests the cohesive energies of 22 transition metals missed by 0.4 eV per atom on average, and a compound carries its elements' errors in proportion.", "The states at the Fermi level are averaged over about 0.1 eV.", "A label such as Sr1 counts that element's sites, in the structure's order.", "The formation energy is relative to fcc Sr (ferromagnetic in r²SCAN, unlike the real metal; the moments lower that metal by about 8 meV per Sr atom), fcc Pd (ferromagnetic in r²SCAN, unlike the real metal; the moments lower that metal by about 10 meV per Pd atom) and fcc Au.", "Our list of phases has no other structure of this formula, so none was compared."], "structure": {"cell": {"a": 5.35, "b": 16.052, "c": 7.6}, "sites": [["Sr", "4k", 0, 0, 0.2481], ["Sr", "8n", 0, 0.3345, 0.2486], ["Pd", "2b", 0.5, 0, 0], ["Au", "2c", 0.5, 0, 0.5], ["Au", "4i", 0, 0.1647, 0], ["Au", "4j", 0, 0.1674, 0.5]], "relaxed_in": "r²SCAN", "before_relaxation": {"source": "a calculated one from the Alexandria database", "space_group": "Cmmm", "cell": {"a": 5.411, "b": 16.113, "c": 7.692}, "sites": [["Sr", "4k", 0, 0, 0.2473], ["Sr", "8n", 0, 0.3348, 0.2485], ["Pd", "2b", 0.5, 0, 0], ["Au", "2c", 0.5, 0, 0.5], ["Au", "4i", 0, 0.1655, 0], ["Au", "4j", 0, 0.1672, 0.5]]}}, "values": {"formation_energy_eV_per_atom": -0.728, "energy_above_hull_meV_per_atom": 65, "cohesive_energy_eV_per_atom": 3.39, "band_gap_eV": 0.0, "states_at_fermi_level_per_eV_per_atom": 0.62, "unenhanced_sommerfeld_coefficient_mJ_per_K2_per_mol_of_atoms": 1.47, "density_g_per_cm3": 8.23, "volume_Å3_per_atom": 27.2, "magnetic_order": "none", "formation_energy_with_spin_orbit_eV_per_atom": -0.72, "band_gap_with_spin_orbit_eV": 0.0, "states_at_fermi_level_with_spin_orbit_per_eV_per_atom": 0.61, "dimensions_of_bonding": 3, "is_polar": false, "nearest_neighbours_Å": {"Sr–Au": 3.25, "Sr–Pd": 3.26}, "neighbours": {"Sr1": "6 Au (2 at 3.25, 2 at 3.29 and 2 at 3.30 Å), 2 Pd at 3.27 Å and 6 Sr (5 at 3.77 and 1 at 3.83 Å)", "Sr2": "1 Pd at 3.26 Å, 7 Au at 3.27 to 3.32 Å and 6 Sr at 3.77 to 3.82 Å", "Pd": "8 Sr (4 at 3.26 and 4 at 3.27 Å)", "Au1": "8 Sr (4 at 3.27 and 4 at 3.29 Å) [cube]", "Au2": "8 Sr (2 at 3.25, 4 at 3.28 and 2 at 3.32 Å)", "Au3": "8 Sr (6 at 3.29 and 2 at 3.30 Å)"}, "shortest_distances_of_other_pairs_Å": {"Pd–Au": 3.76, "Au–Au": 3.77}, "lowest_mixture_of_other_formulas": [{"formula": "SrAu", "space_group": "P2_1/m", "share_of_atoms": 0.667, "formation_energy_eV_per_atom": -0.822, "structure_is_from": "the Materials Project"}, {"formula": "Sr2PdAu", "space_group": "P2_1/m", "share_of_atoms": 0.333, "formation_energy_eV_per_atom": -0.735, "structure_is_from": "Alexandria"}], "energy_above_that_mixture_meV_per_atom": 65}, "notes_on_the_results": {"notes": ["No lower state came from starting with parallel or opposed spins."]}, "run_times": {"relaxation_and_ground_state": ["The learned potential PET-MAD, first guess at the structure, which DFT may not use (12 atoms): 13 s on 4 vCPUs (AMD EPYC).", "r²SCAN single point, 10 runs (12 atoms): from 10 s (120 k-points, light settings) to 38 s (120 k-points, spin-polarised, light settings) on 4 vCPUs (AMD EPYC), summing to 3.6 min.", "r²SCAN single point (12 atoms, 270 k-points): 12 s on 16 vCPUs (AMD EPYC).", "r²SCAN relaxation (12 atoms, 144 k-points, 4 steps): 13 s on 16 vCPUs (AMD EPYC).", "r²SCAN single point with band energies (12 atoms, 144 k-points, bands at 116 k-points): 20 s on 16 vCPUs (AMD EPYC).", "r²SCAN single point with density of states (12 atoms, 72 k-points, 576-point k-mesh for the density of states): 20 s on 16 vCPUs (Intel Xeon).", "r²SCAN+SOC single point with density of states (12 atoms, 72 k-points, 576-point k-mesh for the density of states): 46 s on 16 vCPUs (AMD EPYC).", "Together these used 45 vCPU-minutes."]}}